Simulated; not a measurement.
{"formula": "Ta5Mo2", "space_group": "P-1", "property": "optical response and colour of a metal", "method": {"name": "r²SCAN", "program": "dft", "known_error": "In our tests on 21 metals, its reflectance near 633 nm missed the measured one by 4 percentage points in the median, but by 19 to 28 in copper, TiN and AuAl₂, and in an earlier test by 38 in VN."}, "notes": ["The spectrum is that of independent particles, without local fields or spin–orbit coupling. The free electrons' damping isn't calculated, but taken as 0.1 eV. The transitions between bands are smeared by 0.1 eV, and their lifetimes, which would smooth peaks and dips, are left out.", "A reflectance is a flat surface's at normal incidence, and the colour is that of its mirror reflection in daylight. They and ε are means over polarisations. The film is free-standing and has that mean ε, and the sunlight is AM1.5G. The sphere is far smaller than the wavelength, and a value for a range is a mean over photon energy.", "The lowest plasmon is taken as the first energy at which ε₁ rises through zero with an ε₂ under 2, or under 5 if that zero is sharp. The strongest peak of energy loss can lie far higher. Over 8 eV ε₁ often grazes zero, so the plasmon can be many eV wide, and another zero could have counted. Its energy hasn't been tested against measurement."], "caution": "The crystal's structure or ground state is in some doubt; see the notes after the results.", "structure": {"cell": {"a": 2.869, "b": 6.983, "c": 7.051, "alpha": 117.91, "beta": 97.03, "gamma": 97.77}, "sites": [["Ta", "1a", 0, 0, 0], ["Ta", "2i", 0.1656, 0.5661, 0.8563], ["Ta", "2i", 0.4309, 0.7225, 0.5712], ["Mo", "2i", 0.282, 0.1429, 0.7136]], "relaxed_in": "r²SCAN", "starting_structure": "a calculated one from the Alexandria database"}, "values": {"unscreened_plasma_energy_of_free_electrons_eV": 6.45, "least_unscreened_plasma_energy_over_polarisations_eV": 6.18, "polarisation_of_plasmon_and_onset": "none, as they are those of the mean ε", "lowest_plasmon_eV": 22.97, "interband_onset_eV": null, "reflectance_percent": {"450 nm": 52, "550 nm": 55, "633 nm": 56, "650 nm": 57}, "permittivity_at_633_nm": {"ε1": -2.4, "ε2": 21}, "interband_ε2": {"0.5 eV": 92, "0.75 eV": 40, "1 eV": 25, "1.25 eV": 18, "1.5 eV": 17, "2 eV": 20, "3 eV": 18, "5 eV": 17}, "plasmonic_quality_−ε1/ε2_at_633_nm": 0.11, "colour_CIELAB": {"L*": 79, "a*": 0, "b*": 2, "C*": 2}, "sunlight_absorbed_by_an_opaque_piece_percent": 33, "daylight_through_a_10_nm_film_percent": 22, "width_of_hyperbolic_range_eV": 0.0, "absorption_of_a_small_sphere_in_water_um2_per_um3": {"400 to 700 nm": 13, "700 to 1350 nm": 4.8}, "mean_interband_ε2_from_800_to_2500_nm": 32}, "ground_state": {"method": "r²SCAN", "program": "dft", "energy_above_hull_meV_per_atom": 70, "magnetic_order": "none"}, "notes_on_the_results": {"notes": ["The free electrons' plasma energy is 6.45 eV (6.6 at 23° from c, 6.6 at 33° from a and 6.2 at 41° from b). The mean ε₁ first rises through zero at 3.42 eV, but with an ε₂ of 16 that is too damped to count as a plasmon. The lowest zero that is sharp, or has little loss, is the plasmon at 22.97 eV.", "Up to 8 eV, the mean ε₂ of the transitions between bands has a local peak of 18 at 5.2 eV. It is already over 1 at 0.3 eV, the lowest energy that is looked at, so no onset is given. A clear window, in which it stays under 1 just above the plasmon, is looked for only where the plasmon lies under 5 eV.", "At 633 nm, depending on the polarisation, the reflectance runs from 54 to 58%, a contrast of 3 points by the unrounded values.", "The absorption of a small sphere of it in water has no strong, clear peak between 0.5 and 5 eV, but rises to 30 μm² per μm³ by 5 eV. The sphere's plasmon needs ε₁ near −3.5 and a small ε₂.", "From 2.34 eV to 3.89 eV, ε₁ is negative for one polarisation and positive for another, and that is the widest of several such stretches. But to count as hyperbolic it has to be larger in size than ε₂ in both, and no such range is 0.05 eV wide. Within that stretch it comes nearest at 2.64 eV, where ε is −1.4 + 18i at 43° from a and 1.1 + 18i at 49° from c.", "The remaining notes are on the crystal's structure and ground state.", "The crystal lies 70 meV per atom above another structure of this formula, one from Alexandria in space group C2/m."]}, "run_times": {"this_property": ["r²SCAN single point with independent-particle optics (7 atoms, 540 k-points, 121 bands, k·p interpolation between the k-points): 56 s on 16 vCPUs (AMD EPYC)."]}}